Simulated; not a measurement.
{"material": "amorphous Al₀.₉Ho₀.₁O₁.₅ on Si", "family": "amorphous insulators on silicon, germanium and other cubic channels", "design": {"channel": "Si", "host": "Al", "guest": "Ho", "share": 0.1, "nitrogen": 0}, "what": "one periodic stack of amorphous Al₀.₉Ho₀.₁O₁.₅ and Si(001), with two interfaces", "formula": "Al47Ho5O94Si88", "method": "A stack is periodic, with two abrupt interfaces on Si(001), and has no native oxide, interlayer, hydrogen or fixed charge. The insulator has just enough extra anions to take the electrons of the faces' cut bonds. The insulator was melted and quenched between the faces by the learned potential PET-MAD, with every mass set to 25 u, under restraints that keep the channel whole, its back bonds free of anions, the anions apart and the film unpolarised. Then r²SCAN relaxed it for up to about eight steps at one k-point, with the channel's inner planes held, and lined up the two sides by the potentials at their atoms. The insulator's edges are medians over 6 cells of the glass alone, which PET-MAD quenched and r²SCAN relaxed. They are from PBE0 with 1/ε∞ of exact exchange, in one snapshot of PET-MAD's zero-point and 300 K vibrations. The channel's edges are HSE06's at r²SCAN's lattice, with the valence edge raised as spin–orbit coupling raises r²SCAN's. The code is our DFT code, but for the channel's lattice and spin–orbit shift and the glass's ε∞, which are VASP's.", "check_against_measurements": {"summary": "This method failed its check, against internal photoemission from one group on 12 channels and photoemission from seven groups on silicon. Between channels, a change in the insulator's conduction edge over the channel's valence edge was 0.68 eV off (root mean square), where 0.5 was allowed and predicting no change gives 0.70. A change of insulator was 0.69 eV off for electrons, against 0.64, and 0.87 for holes, against 0.92. Without silica, both were about twice as far off as predicting no change. Against internal photoemission, the conduction edges of insulators other than silica lay 0.5 eV too low on silicon, on average, and 0.5 eV too high on germanium. Barriers for holes were 0.7 eV too high on average, and Al₂O₃'s and HfO₂'s on silicon 0.9 to 2.3 eV too high. Nine of the alloy channels weren't compared, SiGe among them. The channel's gap, which the barrier for electrons subtracts, is unchecked, as are the density, the permittivity and the bonds.", "properties": {}}, "known_limit": "Where our DFT code holds a lanthanide's 4f shell in the core, it uses pslibrary's PAW files with an added f projector. That projector was set by agreement with VASP, so a repeat in VASP isn't wholly independent.", "caveats": ["The potential feels no long-range field, and it sets where the ions near the interface end up, and so the interface's dipole. Melting eight pairs again in r²SCAN moved their mean barriers by up to 0.7 eV, and the standard errors leave that out.", "A stack has a gap if r²SCAN gives it over 0.3 eV at its one k-point. The others are averaged in, and the mean is unsound if they are the majority.", "The learned potential treated Ho as Y. DFT has Ho with its 4f shell in the core, so the edges leave out any 4f levels.", "By our own rule, a cell is partly crystallised if its cations' strongest Bragg peak is over half a perfect crystal's. Glassy ones have 0.15 to 0.4 of it, and some lie between.", "The hybrid's gaps of these glasses can miss those of real films by about 2 eV either way. Silica's is 9.9 eV against a measured 8.9 (Afanas'ev and Stesmans, 2000)."], "why_null": "On silicon, melts by this potential put the conduction edges of Al₂O₃, AlN and ZrO₂ 0.9 to 1.7 eV below those from internal photoemission, so such melts' barriers are left null where the cations are mostly Al or mostly Zr.", "against_photoemission": "This very pair wasn't compared. In the check's Al₂O₃ on Si, the insulator's conduction edge over the channel's valence edge is 1.37 eV below the median of 4 series of measurements (whose values span 0.6 eV), and the barrier for holes is 1.87 eV above the median of 6 series of measurements (whose values span 1.0 eV). This design may miss by another amount.", "this_stack": {"electron_barrier_ev": null, "hole_barrier_ev": null, "r2scan_gap_at_one_k_point_ev": 1.129}, "mean_of_all_stacks": {"electron_barrier_ev": null, "hole_barrier_ev": null, "percent_with_a_gap": 80.0}, "partly_crystallised": false, "strongest_bragg_peak_of_the_cations": 0.207, "mean_atom_of_the_channel_faces": {"bonds_to_insulator_anions": 2.0, "bonds_to_insulator_cations": 0.125, "bonds_along_the_face": 0.0, "share_with_under_four_bonds": 0.0}, "largest_force_left_ev_angstrom": 0.316, "quench_ps": 13.8, "structure_from_learned_potential": {"lattice_angstrom": [[10.88, 0.0, 0.0], [0.0, 10.88, 0.0], [0.0, 0.0, 31.742]], "sites_fractional": [["Si", 0.0206, 0.0209, 0.4309], ["Si", 0.221, 0.2328, 0.4308], ["Si", 0.9747, 0.4929, 0.4322], ["Si", 0.2693, 0.7781, 0.4333], ["Si", 0.4754, 0.9864, 0.4319], ["Si", 0.7631, 0.2765, 0.4276], ["Si", 0.5109, 0.5345, 0.4249], ["Si", 0.7187, 0.7341, 0.427], ["Si", 0.1162, 0.3782, 0.3886], ["Si", 0.3682, 0.1272, 0.3883], ["Si", 0.1259, 0.8788, 0.3879], ["Si", 0.3688, 0.6395, 0.3846], ["Si", 0.6185, 0.3811, 0.386], ["Si", 0.8747, 0.1279, 0.3883], ["Si", 0.6149, 0.88, 0.3861], ["Si", 0.8688, 0.6283, 0.3868], ["Si", 0.9984, 0.2518, 0.3434], ["Si", 0.2498, 0.0006, 0.3433], ["Si", 0.0008, 0.751, 0.3447], ["Si", 0.2468, 0.5011, 0.3448], ["Si", 0.4973, 0.2481, 0.3444], ["Si", 0.7484, 0.0016, 0.3447], ["Si", 0.4991, 0.7537, 0.3414], ["Si", 0.7502, 0.5001, 0.3427], ["Si", 0.125, 0.125, 0.2999], ["Si", 0.375, 0.375, 0.2999], ["Si", 0.125, 0.625, 0.2999], ["Si", 0.375, 0.875, 0.2999], ["Si", 0.625, 0.125, 0.2999], ["Si", 0.875, 0.375, 0.2999], ["Si", 0.625, 0.625, 0.2999], ["Si", 0.875, 0.875, 0.2999], ["Si", 0.0, 0.0, 0.2571], ["Si", 0.25, 0.25, 0.2571], ["Si", 0.0, 0.5, 0.2571], ["Si", 0.25, 0.75, 0.2571], ["Si", 0.5, 0.0, 0.2571], ["Si", 0.75, 0.25, 0.2571], ["Si", 0.5, 0.5, 0.2571], ["Si", 0.75, 0.75, 0.2571], ["Si", 0.125, 0.375, 0.2142], ["Si", 0.375, 0.125, 0.2142], ["Si", 0.125, 0.875, 0.2142], ["Si", 0.375, 0.625, 0.2142], ["Si", 0.625, 0.375, 0.2142], ["Si", 0.875, 0.125, 0.2142], ["Si", 0.625, 0.875, 0.2142], ["Si", 0.875, 0.625, 0.2142], ["Si", 0.0, 0.25, 0.1714], ["Si", 0.25, 0.0, 0.1714], ["Si", 0.0, 0.75, 0.1714], ["Si", 0.25, 0.5, 0.1714], ["Si", 0.5, 0.25, 0.1714], ["Si", 0.75, 0.0, 0.1714], ["Si", 0.5, 0.75, 0.1714], ["Si", 0.75, 0.5, 0.1714], ["Si", 0.125, 0.125, 0.1285], ["Si", 0.375, 0.375, 0.1285], ["Si", 0.125, 0.625, 0.1285], ["Si", 0.375, 0.875, 0.1285], ["Si", 0.625, 0.125, 0.1285], ["Si", 0.875, 0.375, 0.1285], ["Si", 0.625, 0.625, 0.1285], ["Si", 0.875, 0.875, 0.1285], ["Si", 0.003, 0.9983, 0.0858], ["Si", 0.2467, 0.2521, 0.0868], ["Si", 0.9999, 0.5043, 0.0848], ["Si", 0.2497, 0.7463, 0.0842], ["Si", 0.5057, 0.9986, 0.0881], ["Si", 0.7456, 0.2512, 0.0845], ["Si", 0.5025, 0.5003, 0.0827], ["Si", 0.7534, 0.7441, 0.0856], ["Si", 0.1242, 0.3776, 0.0431], ["Si", 0.3828, 0.1289, 0.0485], ["Si", 0.1194, 0.8674, 0.0411], ["Si", 0.3733, 0.6237, 0.0388], ["Si", 0.6293, 0.3773, 0.037], ["Si", 0.8737, 0.1212, 0.045], ["Si", 0.6321, 0.8762, 0.0459], ["Si", 0.8779, 0.6266, 0.039], ["Si", 0.9772, 0.2661, 0.0047], ["Si", 0.2754, 0.9834, 0.0111], ["Si", 0.979, 0.7667, 0.9922], ["Si", 0.2647, 0.4746, 0.9967], ["Si", 0.4762, 0.2647, 0.0002], ["Si", 0.7731, 0.9782, 0.0014], ["Si", 0.4913, 0.775, 0.0033], ["Si", 0.7816, 0.4816, 0.9935], ["O", 0.9448, 0.9071, 0.8685], ["O", 0.5305, 0.3844, 0.6115], ["O", 0.8639, 0.8393, 0.5502], ["O", 0.2444, 0.0404, 0.9638], ["O", 0.1207, 0.1267, 0.4438], ["O", 0.3719, 0.3699, 0.9915], ["O", 0.0891, 0.208, 0.8114], ["O", 0.88, 0.369, 0.9874], ["O", 0.5808, 0.1284, 0.7599], ["O", 0.7209, 0.4199, 0.5444], ["O", 0.4315, 0.3909, 0.8927], ["Al", 0.0526, 0.6021, 0.6008], ["Al", 0.9702, 0.6139, 0.7438], ["O", 0.2541, 0.811, 0.6703], ["O", 0.7556, 0.0214, 0.5241], ["Al", 0.263, 0.9421, 0.6307], ["O", 0.9899, 0.4814, 0.7768], ["Al", 0.5468, 0.9751, 0.7686], ["O", 0.6903, 0.1199, 0.675], ["Al", 0.5752, 0.5105, 0.6433], ["O", 0.6945, 0.0499, 0.9666], ["O", 0.2216, 0.9056, 0.8353], ["O", 0.8595, 0.587, 0.8535], ["Al", 0.1586, 0.1523, 0.9372], ["Ho", 0.178, 0.3934, 0.7814], ["Al", 0.58, 0.7909, 0.9083], ["O", 0.975, 0.1682, 0.6654], ["Al", 0.1951, 0.2206, 0.8562], ["Al", 0.8192, 0.2194, 0.6681], ["Ho", 0.1022, 0.067, 0.7403], ["O", 0.436, 0.6857, 0.7337], ["O", 0.4368, 0.4888, 0.4648], ["Al", 0.7029, 0.2534, 0.8488], ["Al", 0.3327, 0.4203, 0.4974], ["O", 0.1937, 0.8529, 0.917], ["O", 0.3744, 0.8814, 0.4466], ["O", 0.9288, 0.1021, 0.7613], ["O", 0.6605, 0.9325, 0.8964], ["O", 0.7389, 0.5309, 0.7772], ["O", 0.4235, 0.8211, 0.8939], ["Al", 0.3364, 0.9204, 0.9321], ["Al", 0.7325, 0.4752, 0.7243], ["O", 0.8519, 0.5728, 0.7035], ["O", 0.3296, 0.4401, 0.7305], ["O", 0.9574, 0.7151, 0.6277], ["O", 0.0753, 0.7272, 0.8591], ["O", 0.4205, 0.9165, 0.7384], ["Ho", 0.5573, 0.1578, 0.6229], ["O", 0.842, 0.3165, 0.8208], ["Ho", 0.6311, 0.6942, 0.8057], ["O", 0.06, 0.69, 0.5543], ["Al", 0.8433, 0.9005, 0.4991], ["O", 0.591, 0.1972, 0.5533], ["Al", 0.0178, 0.0017, 0.6468], ["Al", 0.106, 0.93, 0.8762], ["O", 0.1781, 0.0634, 0.6593], ["O", 0.5859, 0.5009, 0.7011], ["O", 0.9397, 0.4897, 0.6137], ["Al", 0.2736, 0.4391, 0.8996], ["O", 0.4291, 0.7865, 0.8147], ["O", 0.7499, 0.3158, 0.7128], ["Al", 0.1335, 0.7689, 0.8052], ["O", 0.0906, 0.6486, 0.712], ["Al", 0.9224, 0.1772, 0.8085], ["Al", 0.5753, 0.3582, 0.557], ["Al", 0.5299, 0.4223, 0.8507], ["O", 0.554, 0.8025, 0.6613], ["O", 0.7669, 0.7964, 0.4693], ["Al", 0.3563, 0.6475, 0.8381], ["Al", 0.5941, 0.0703, 0.9244], ["Al", 0.5262, 0.8119, 0.7126], ["O", 0.3796, 0.8809, 0.9866], ["O", 0.2165, 0.5046, 0.9491], ["O", 0.5398, 0.0511, 0.4721], ["O", 0.2752, 0.6077, 0.8842], ["O", 0.2537, 0.2657, 0.9156], ["Al", 0.6186, 0.2074, 0.7148], ["Al", 0.6383, 0.1198, 0.5074], ["Al", 0.313, 0.6964, 0.6357], ["Al", 0.3431, 0.28, 0.719], ["O", 0.6224, 0.6249, 0.4408], ["O", 0.8007, 0.1083, 0.8426], ["Al", 0.429, 0.5436, 0.709], ["Al", 0.8224, 0.3518, 0.5055], ["O", 0.6376, 0.6694, 0.8794], ["Al", 0.4251, 0.2203, 0.901], ["Al", 0.741, 0.5523, 0.8935], ["O", 0.3693, 0.8071, 0.6011], ["Al", 0.8483, 0.3815, 0.5847], ["O", 0.2111, 0.7189, 0.4749], ["O", 0.9781, 0.7292, 0.787], ["O", 0.2688, 0.2942, 0.4733], ["O", 0.3374, 0.2238, 0.7701], ["Al", 0.8538, 0.601, 0.6467], ["Ho", 0.3106, 0.4355, 0.5933], ["Al", 0.15, 0.6929, 0.9099], ["Al", 0.859, 0.4734, 0.8112], ["O", 0.5633, 0.7474, 0.9603], ["Al", 0.3908, 0.9217, 0.8488], ["O", 0.4172, 0.5728, 0.6521], ["O", 0.6265, 0.9648, 0.5962], ["O", 0.7228, 0.24, 0.4782], ["O", 0.2043, 0.3083, 0.6232], ["Al", 0.3396, 0.7878, 0.7643], ["O", 0.7705, 0.8194, 0.8293], ["O", 0.4874, 0.0156, 0.8181], ["O", 0.7076, 0.5794, 0.6289], ["O", 0.8627, 0.3869, 0.4504], ["O", 0.0355, 0.7008, 0.9505], ["O", 0.4956, 0.1972, 0.955], ["O", 0.0345, 0.1966, 0.9647], ["O", 0.4096, 0.02, 0.6294], ["O", 0.7574, 0.5372, 0.9471], ["Al", 0.1299, 0.6213, 0.5083], ["Al", 0.9886, 0.8259, 0.5855], ["Al", 0.788, 0.9541, 0.8604], ["O", 0.023, 0.9205, 0.6959], ["O", 0.9671, 0.9622, 0.4735], ["O", 0.6005, 0.1877, 0.8867], ["O", 0.9321, 0.3245, 0.5425], ["O", 0.1852, 0.852, 0.7559], ["O", 0.3535, 0.187, 0.8493], ["O", 0.0194, 0.5487, 0.4762], ["O", 0.5658, 0.2971, 0.8168], ["O", 0.892, 0.9702, 0.6136], ["Al", 0.9157, 0.7462, 0.8408], ["O", 0.4769, 0.2482, 0.6901], ["Al", 0.4563, 0.1796, 0.8046], ["O", 0.1783, 0.2542, 0.7125], ["O", 0.4282, 0.3823, 0.5394], ["Al", 0.1257, 0.7998, 0.7042], ["O", 0.2492, 0.6573, 0.7953], ["O", 0.7754, 0.2889, 0.6215], ["Al", 0.1344, 0.2203, 0.6597], ["O", 0.1146, 0.9126, 0.6061], ["O", 0.6328, 0.8418, 0.7544], ["O", 0.4785, 0.5518, 0.8244], ["O", 0.2282, 0.506, 0.5292], ["Al", 0.7744, 0.9574, 0.5766], ["O", 0.4246, 0.0376, 0.9066], ["O", 0.6842, 0.419, 0.8696], ["O", 0.125, 0.0906, 0.8869], ["O", 0.8746, 0.876, 0.9827], ["O", 0.1976, 0.3904, 0.8503], ["Al", 0.5031, 0.8863, 0.6185], ["O", 0.2019, 0.5926, 0.6183]]}, "structure_after_r2scan": {"lattice_angstrom": [[10.88, 0.0, 0.0], [0.0, 10.88, 0.0], [0.0, 0.0, 31.742]], "sites_fractional": [["Si", 0.025, 0.0181, 0.4293], ["Si", 0.2255, 0.2281, 0.4287], ["Si", 0.9776, 0.4843, 0.4312], ["Si", 0.2723, 0.7707, 0.4323], ["Si", 0.478, 0.9777, 0.4301], ["Si", 0.7658, 0.2684, 0.4262], ["Si", 0.515, 0.5304, 0.4245], ["Si", 0.7227, 0.7296, 0.4251], ["Si", 0.1193, 0.3742, 0.3878], ["Si", 0.3716, 0.1221, 0.3876], ["Si", 0.1288, 0.874, 0.3878], ["Si", 0.3717, 0.634, 0.3844], ["Si", 0.6199, 0.3762, 0.3862], ["Si", 0.8773, 0.1227, 0.3871], ["Si", 0.6177, 0.875, 0.3851], ["Si", 0.8728, 0.6233, 0.3866], ["Si", 0.9985, 0.2506, 0.3428], ["Si", 0.2499, 0.9985, 0.3429], ["Si", 0.0013, 0.7495, 0.3443], ["Si", 0.2472, 0.5001, 0.3441], ["Si", 0.4973, 0.2463, 0.3439], ["Si", 0.748, 0.9997, 0.3437], ["Si", 0.4982, 0.7516, 0.3409], ["Si", 0.7503, 0.4981, 0.3427], ["Si", 0.125, 0.125, 0.2999], ["Si", 0.375, 0.375, 0.2999], ["Si", 0.125, 0.625, 0.2999], ["Si", 0.375, 0.875, 0.2999], ["Si", 0.625, 0.125, 0.2999], ["Si", 0.875, 0.375, 0.2999], ["Si", 0.625, 0.625, 0.2999], ["Si", 0.875, 0.875, 0.2999], ["Si", 0.0, 0.0, 0.2571], ["Si", 0.25, 0.25, 0.2571], ["Si", 0.0, 0.5, 0.2571], ["Si", 0.25, 0.75, 0.2571], ["Si", 0.5, 0.0, 0.2571], ["Si", 0.75, 0.25, 0.2571], ["Si", 0.5, 0.5, 0.2571], ["Si", 0.75, 0.75, 0.2571], ["Si", 0.125, 0.375, 0.2142], ["Si", 0.375, 0.125, 0.2142], ["Si", 0.125, 0.875, 0.2142], ["Si", 0.375, 0.625, 0.2142], ["Si", 0.625, 0.375, 0.2142], ["Si", 0.875, 0.125, 0.2142], ["Si", 0.625, 0.875, 0.2142], ["Si", 0.875, 0.625, 0.2142], ["Si", 0.0, 0.25, 0.1714], ["Si", 0.25, 0.0, 0.1714], ["Si", 0.0, 0.75, 0.1714], ["Si", 0.25, 0.5, 0.1714], ["Si", 0.5, 0.25, 0.1714], ["Si", 0.75, 0.0, 0.1714], ["Si", 0.5, 0.75, 0.1714], ["Si", 0.75, 0.5, 0.1714], ["Si", 0.125, 0.125, 0.1285], ["Si", 0.375, 0.375, 0.1285], ["Si", 0.125, 0.625, 0.1285], ["Si", 0.375, 0.875, 0.1285], ["Si", 0.625, 0.125, 0.1285], ["Si", 0.875, 0.375, 0.1285], ["Si", 0.625, 0.625, 0.1285], ["Si", 0.875, 0.875, 0.1285], ["Si", 0.0047, 0.9971, 0.0864], ["Si", 0.2474, 0.2516, 0.0858], ["Si", 0.0003, 0.5018, 0.0844], ["Si", 0.25, 0.7481, 0.0846], ["Si", 0.5047, 0.0004, 0.0868], ["Si", 0.7461, 0.2505, 0.0849], ["Si", 0.5013, 0.5018, 0.0837], ["Si", 0.7535, 0.7432, 0.0849], ["Si", 0.1229, 0.3754, 0.0411], ["Si", 0.3829, 0.1315, 0.0455], ["Si", 0.1226, 0.8697, 0.0408], ["Si", 0.3726, 0.6249, 0.0394], ["Si", 0.6286, 0.3812, 0.0389], ["Si", 0.8762, 0.1198, 0.046], ["Si", 0.6322, 0.8761, 0.0447], ["Si", 0.8788, 0.6233, 0.0382], ["Si", 0.977, 0.2594, 0.003], ["Si", 0.275, 0.9853, 0.0079], ["Si", 0.9876, 0.7615, 0.9933], ["Si", 0.2618, 0.4813, 0.9962], ["Si", 0.4763, 0.2784, 0.0005], ["Si", 0.7843, 0.9723, 0.0026], ["Si", 0.4899, 0.773, 0.003], ["Si", 0.7816, 0.4752, 0.9937], ["O", 0.9602, 0.8735, 0.8671], ["O", 0.5358, 0.3491, 0.6113], ["O", 0.8752, 0.8222, 0.5479], ["O", 0.2446, 0.0387, 0.9593], ["O", 0.1231, 0.1251, 0.4426], ["O", 0.3656, 0.3753, 0.987], ["O", 0.0984, 0.2335, 0.8191], ["O", 0.8787, 0.362, 0.9862], ["O", 0.5979, 0.0795, 0.7599], ["O", 0.7273, 0.3938, 0.5446], ["O", 0.4464, 0.3655, 0.8928], ["Al", 0.0593, 0.5766, 0.5992], ["Al", 0.9669, 0.5871, 0.7429], ["O", 0.2585, 0.7758, 0.6688], ["O", 0.764, 0.0059, 0.5243], ["Al", 0.2717, 0.9099, 0.6301], ["O", 0.9865, 0.4557, 0.7754], ["Al", 0.5473, 0.9319, 0.7673], ["O", 0.7013, 0.0881, 0.673], ["Al", 0.5835, 0.4769, 0.6413], ["O", 0.7214, 0.0454, 0.9647], ["O", 0.2165, 0.8677, 0.8309], ["O", 0.8567, 0.5585, 0.8523], ["Al", 0.1516, 0.1487, 0.9331], ["Ho", 0.1766, 0.3838, 0.7772], ["Al", 0.5827, 0.7698, 0.9066], ["O", 0.9851, 0.1398, 0.664], ["Al", 0.2178, 0.2137, 0.8561], ["Al", 0.8285, 0.1891, 0.6664], ["Ho", 0.1403, 0.02, 0.7384], ["O", 0.436, 0.6428, 0.7284], ["O", 0.4429, 0.4888, 0.4655], ["Al", 0.7185, 0.2208, 0.8467], ["Al", 0.3436, 0.4094, 0.4966], ["O", 0.2103, 0.8359, 0.9139], ["O", 0.3764, 0.8746, 0.4458], ["O", 0.9889, 0.0608, 0.7719], ["O", 0.6811, 0.9018, 0.8957], ["O", 0.7405, 0.4997, 0.7755], ["O", 0.4345, 0.8235, 0.8911], ["Al", 0.349, 0.9176, 0.9306], ["Al", 0.7383, 0.4397, 0.7232], ["O", 0.852, 0.5429, 0.7018], ["O", 0.3444, 0.3954, 0.7322], ["O", 0.9622, 0.6886, 0.6263], ["O", 0.0832, 0.6807, 0.8592], ["O", 0.4238, 0.8726, 0.7362], ["Ho", 0.5642, 0.1275, 0.6227], ["O", 0.8484, 0.2849, 0.8173], ["Ho", 0.6367, 0.6574, 0.8068], ["O", 0.0679, 0.6689, 0.5539], ["Al", 0.8541, 0.8899, 0.4976], ["O", 0.5947, 0.1707, 0.5531], ["Al", 0.0272, 0.9737, 0.6465], ["Al", 0.117, 0.9107, 0.8754], ["O", 0.1892, 0.0319, 0.6599], ["O", 0.5938, 0.4622, 0.6984], ["O", 0.9473, 0.4635, 0.6125], ["Al", 0.2936, 0.4309, 0.9002], ["O", 0.4199, 0.7284, 0.8105], ["O", 0.7602, 0.2794, 0.7129], ["Al", 0.1365, 0.7282, 0.805], ["O", 0.0871, 0.613, 0.7096], ["Al", 0.9508, 0.1559, 0.8127], ["Al", 0.5818, 0.3309, 0.5568], ["Al", 0.5373, 0.3846, 0.8472], ["O", 0.5632, 0.7687, 0.6597], ["O", 0.7723, 0.7923, 0.4672], ["Al", 0.3453, 0.5655, 0.8297], ["Al", 0.6253, 0.0365, 0.9229], ["Al", 0.532, 0.7685, 0.711], ["O", 0.3755, 0.8754, 0.9862], ["O", 0.2219, 0.5185, 0.9466], ["O", 0.5462, 0.0384, 0.4705], ["O", 0.2982, 0.5935, 0.8819], ["O", 0.2182, 0.2807, 0.9083], ["Al", 0.6313, 0.1652, 0.7155], ["Al", 0.6459, 0.1015, 0.5061], ["Al", 0.3217, 0.6637, 0.6344], ["Al", 0.3549, 0.2344, 0.7225], ["O", 0.6257, 0.6224, 0.4396], ["O", 0.8226, 0.08, 0.8433], ["Al", 0.4366, 0.4978, 0.7065], ["Al", 0.8297, 0.3333, 0.5044], ["O", 0.6316, 0.6421, 0.8782], ["Al", 0.4673, 0.1988, 0.9048], ["Al", 0.7374, 0.5255, 0.8927], ["O", 0.3783, 0.7764, 0.6007], ["Al", 0.8561, 0.3548, 0.5836], ["O", 0.216, 0.7078, 0.474], ["O", 0.9817, 0.6988, 0.7864], ["O", 0.2803, 0.2868, 0.4707], ["O", 0.345, 0.1579, 0.7707], ["Al", 0.859, 0.5732, 0.6451], ["Ho", 0.3162, 0.4068, 0.5921], ["Al", 0.1661, 0.6694, 0.9123], ["Al", 0.8576, 0.4436, 0.8107], ["O", 0.5571, 0.7407, 0.9591], ["Al", 0.3807, 0.8583, 0.8409], ["O", 0.4232, 0.5353, 0.6497], ["O", 0.6356, 0.9376, 0.5958], ["O", 0.7288, 0.2242, 0.4769], ["O", 0.2167, 0.2771, 0.6235], ["Al", 0.3405, 0.7385, 0.7596], ["O", 0.7797, 0.7878, 0.8291], ["O", 0.4782, 0.9674, 0.8165], ["O", 0.714, 0.548, 0.6263], ["O", 0.8655, 0.3773, 0.4496], ["O", 0.0459, 0.699, 0.9514], ["O", 0.5217, 0.2264, 0.9566], ["O", 0.0286, 0.1863, 0.9625], ["O", 0.4187, 0.9884, 0.6292], ["O", 0.7534, 0.5238, 0.9463], ["Al", 0.1392, 0.6058, 0.5072], ["Al", 0.9958, 0.802, 0.5844], ["Al", 0.8059, 0.9233, 0.8588], ["O", 0.0338, 0.8902, 0.695], ["O", 0.974, 0.9578, 0.4721], ["O", 0.6257, 0.1595, 0.8872], ["O", 0.9402, 0.3036, 0.5407], ["O", 0.1918, 0.8085, 0.7533], ["O", 0.3726, 0.1601, 0.8559], ["O", 0.0256, 0.536, 0.4756], ["O", 0.5743, 0.2523, 0.8161], ["O", 0.9005, 0.9434, 0.6134], ["Al", 0.9245, 0.7124, 0.8415], ["O", 0.4879, 0.2064, 0.6924], ["Al", 0.4616, 0.134, 0.8082], ["O", 0.1912, 0.2174, 0.7133], ["O", 0.4379, 0.3651, 0.5384], ["Al", 0.1275, 0.7624, 0.7017], ["O", 0.2399, 0.6059, 0.7884], ["O", 0.7853, 0.2608, 0.6204], ["Al", 0.1461, 0.1899, 0.6603], ["O", 0.1229, 0.8857, 0.6057], ["O", 0.6324, 0.7961, 0.7546], ["O", 0.4921, 0.5076, 0.817], ["O", 0.2364, 0.4898, 0.529], ["Al", 0.7837, 0.9357, 0.5756], ["O", 0.4611, 0.0328, 0.922], ["O", 0.6922, 0.3911, 0.8655], ["O", 0.1386, 0.0718, 0.8831], ["O", 0.8832, 0.87, 0.9831], ["O", 0.2674, 0.4029, 0.8377], ["Al", 0.5129, 0.856, 0.6177], ["O", 0.2082, 0.5626, 0.6171]]}, "definitions": "The barrier for holes is the channel's valence edge less the insulator's, and that for electrons is the insulator's conduction edge less the channel's. By our own rule, the glass's valence edge passes over one filled level for every 20 anions, which in oxides usually puts it 0.2 to 0.7 eV under the highest, and with nitrogen can put it further. Its conduction edge passes over up to as many empty levels that are spread over fewer than ten atoms.", "run_times": ["r²SCAN and HSE06 on the channel's crystal in our DFT code (8 atoms): 26 s on 16 vCPUs (Intel Xeon).", "melt, quench and vibrations of the glass with PET-MAD, 6 runs (120 atoms): 2,425 to 4,408 s each on 4 vCPUs (AMD EPYC).", "r²SCAN relaxation of the glass in our DFT code, 6 runs (120 atoms): 76 to 588 s each on 16 vCPUs (AMD EPYC, Intel Xeon).", "levels of the glass in our DFT code, once with HSE06 and twice with dielectric-dependent PBE0, 6 runs (120 atoms): 117 to 457 s each on 16 vCPUs (AMD EPYC, Intel Xeon).", "melt and quench of the insulator on the channel with PET-MAD, 10 runs (234 atoms): 1,118 to 1,549 s each on 16 vCPUs (AMD EPYC).", "r²SCAN relaxation of the stack in our DFT code, 10 runs (234 atoms): 147 to 346 s each on 16 vCPUs (Intel Xeon)."]}